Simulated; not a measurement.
{"formula": "BaAgP3O9", "space_group": "P2_12_12_1", "property": "point defect", "of": {"defect": "F on O's site", "site": ["O", "4a", 0.1154, 0.7979, 0.886]}, "method": {"name": "r²SCAN supercell at one k-point, searched from several starting structures in PBEsol, corrected for its size, and set against HSE06's band edges", "program": "VASP 6.6.1, with our DFT code for the band edges and the permittivity, and pydefect 0.10.1 for the correction", "known_error": "Twenty donors' levels were 0.15 eV from measured ones on average, but the seven deeper than 0.1 eV were 0.4 off and the worst 1.4; formation energies were 0.5 eV off for Schottky and Frenkel pairs, nearly all in halides, and a like calculation of neutral oxygen vacancies was 0.8 eV off."}, "notes": ["The remaining notes are on the crystal's structure and ground state.", "r²SCAN puts Cu's and Ag's filled d levels too high, so such a compound's gap is typically 0.8 to 1.5 eV too narrow, and can close."], "caution": "Some of these results are doubtful; see the notes after them.", "structure": {"cell": {"a": 5.91, "b": 11.113, "c": 12.358}, "sites": [["Ag", "4a", 0.1029, 0.0166, 0.3665], ["Ba", "4a", 0.0958, 0.3904, 0.4187], ["P", "4a", 0.0896, 0.2956, 0.6854], ["P", "4a", 0.1055, 0.6537, 0.6432], ["P", "4a", 0.1113, 0.9138, 0.6317], ["O", "4a", -0.0075, 0.0627, 0.9308], ["O", "4a", 0.0139, 1.001, 0.5526], ["O", "4a", 0.0837, 0.1797, 0.763], ["O", "4a", 0.0766, 0.4021, 0.7732], ["O", "4a", 0.1062, 0.7815, 0.5806], ["O", "4a", 0.1154, 0.7979, 0.886], ["O", "4a", 0.1633, 0.0587, 0.1796], ["O", "4a", 0.1733, 0.3673, 0.1978], ["O", "4a", 0.1886, 0.6994, 0.1287]], "relaxed_in": "r²SCAN", "starting_structure": "a measured one from the Crystallography Open Database"}, "values": {"host_band_gap_eV": 5.13, "stable_charges": [1, -1], "transition_levels": [{"charges": "+1/-1", "above_valence_band_eV": 2.65, "below_conduction_band_eV": 2.48}], "formation_energy_with_fermi_level_at_valence_band_top_eV": {"+1": -0.67, "0": 2.84, "-1": 4.64}, "formation_energy_with_fermi_level_in_mid_gap_eV": 1.9, "growth_for_these_energies": {"favours_the_defect": "most", "chemical_potentials_from_elements_at_0_K_eV": {"F": -2.94, "O": -2.03}, "in_equilibrium_with": ["elemental Ag", "solid BaP₂O₆ from the Materials Project", "solid Ba₂P₆O₁₇ from the Materials Project", "solid AgPO₂F₂ from the Materials Project"]}}, "ground_state": {"method": "r²SCAN", "program": "our DFT code", "energy_above_hull_meV_per_atom": 0, "magnetic_order": "none"}, "notes_on_the_results": {"notes": ["Charges from +1 to −1 were calculated, in a supercell of 112 atoms whose images lie 11.8 Å apart. There, at one mean-value k-point, away from Γ, VASP relaxed 13 defect structures with PBEsol, and then, with r²SCAN, the best at each charge that the defect held. A relaxation stops, often at its first step in the second functional, once it is predicted to gain under 4 meV more in the first or 8 meV in the second, and that gain is counted. One that runs out of steps may have up to 50 meV left. The size correction (after Kumagai and Oba) uses a static permittivity of 6.3 to 7.2 by axis. Of three sites it is on the one that is lowest at a charge of +1, by 0.04 and 0.12 eV in PBEsol. Its other charges were started only there, and on another site its levels may differ. Of the nine sites that O has, only three were calculated.", "Aligned by the mean electrostatic potential, HSE06's valence-band top lies 1.03 eV below r²SCAN's, and its conduction-band bottom 0.46 eV above r²SCAN's, whose gap is 3.65 eV with the supercell's settings. Unless it is said below, a deep level stays put while those edges move, so its depth changes by that edge's shift.", "The level (+1/−1) takes more than one electron at once (negative U), and there the charge 0 lies 0.85 eV higher.", "At a charge of +1, it has 1 P at 1.58 Å, where O had 1 P at 1.50 Å. At a charge of −1, it has 1 Ag at 2.33 Å and 2 Ba at 2.49 to 2.52 Å, where O had 1 P at 1.50 Å (of which 1 P is now 3.54 Å away), and lies 0.8 Å off the site, and one P atom has moved 1.3 Å away from the defect's site.", "F₂ and O₂ are taken as no richer than at 1000 K and 1 bar, and all else is at 0 K. With the Fermi level less than 0.67 eV above the valence-band top, or less than 0.49 eV below the conduction-band bottom, its energy is below zero, so it would form until it had pushed the Fermi level back.", "Only the nearest neighbours are listed, so longer bonds may be left out. HSE06 often makes so wide a gap too narrow, by a few tenths of an eV or, in the widest, by over 2 eV, so levels may lie further from one edge or both than is given, and one just inside the true gap may be missed. The edges' error also passes into the formation energies of charged states, and of those with a shallow or localised carrier."]}, "run_times": {"this_property": ["Our DFT code, r²SCAN single point (56 atoms, 12 k-points): 60 s on 4 vCPUs (AMD EPYC).", "Our DFT code, HSE06 single point with band energies (56 atoms, 8 k-points, bands at 1 k-point): 4.8 min on 32 vCPUs (AMD EPYC).", "Our DFT code, r²SCAN single point with band energies (56 atoms, 45 k-points, bands at 4 k-points): 41 s on 16 vCPUs (AMD EPYC).", "Our DFT code, r²SCAN DFPT Γ-point phonons, permittivity and Born charges with their ground state (56 atoms, 12 k-points, further k-points of its own for the field's response): 6.8 min on 16 vCPUs (AMD EPYC).", "pydefect, finite-size charge corrections, 12 runs: 2 to 3 s each on 4 vCPUs, summing to 31 s.", "Its runs, timed or not, include those on the perfect crystal, and any on an element, but not those behind its hull of competing phases."]}}